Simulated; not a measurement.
{"formula": "Ca2CoPt3Si4", "space_group": "P-4m2", "property": "magnetic ground state among collinear orders", "method": {"name": "r²SCAN", "program": "dft", "known_error": "On metals of V to Ni other than oxides and halides in our tests, it told rightly whether a magnet has a net moment or is an antiferromagnet in 82 of 96, made strong magnets' net moments 14% too large on average, and gave moments to 13 of 22 that have no magnetic order. Its competing phases and elements may have used any of our builds. Put on one zero, their energies agreed within 0.13 meV per atom in nine of ten, but about one magnetic run in fifty ended in another state."}, "notes": ["The moments are spins alone, and a site's is that within a sphere whose radius is about 0.4 of its atom's shortest bond.", "The values with spin–orbit coupling rest on a further run, with no atom moved and the spins started along c. All the others leave it out.", "r²SCAN puts the magnetic metals Cr, Fe and Co too low in energy beside many of their compounds, so one that has been made can seem unstable, most of all where that element is among its competing phases.", "Plain r²SCAN's moments in the antiferromagnetic metals that we tested were about right where the measured ones are large, but 1 to 2 μB too high where those are about 2 μB or less. Plain r²SCAN also gives moments, small or large, to many metals that have no magnetic order."], "caution": "Some of these results are doubtful; see the notes after them.", "values": {"magnetic_order": "antiferromagnetic", "kind_of_order_is_decided_in_this_method": true, "net_moment_μB_per_formula_unit": 0.0, "site_moments_μB": {"Co": [1.19, -1.19]}, "with_spin_orbit": {"sizes_of_spin_moments_μB": {"Co": 1.15}}, "without_it_on_the_same_k_points": {"sizes_of_spin_moments_μB": {"Co": 1.16}}, "list_of_orders": [{"order": "the ground state's order (spins opposed in all of the Co–Co pairs at 4.12 Å and all at 9.92 Å)", "energy_meV_per_magnetic_atom": -27}, {"order": "spins opposed in all of the Co–Co pairs at 4.12 Å and none at 9.92 Å", "energy_meV_per_magnetic_atom": -26}, {"order": "spins opposed in all of the Co–Co pairs at 4.12 Å and half at 9.92 Å", "energy_meV_per_magnetic_atom": -24}, {"order": "parallel spins", "energy_meV_per_magnetic_atom": 0}]}, "structure": {"cell": {"a": 4.115, "c": 9.954}, "sites": [["Ca", "2g", 0, 0.5, 0.2471], ["Co", "1a", 0, 0, 0], ["Pt", "1b", 0.5, 0.5, 0], ["Pt", "2g", 0, 0.5, 0.6298], ["Si", "1c", 0.5, 0.5, 0.5], ["Si", "1d", 0, 0, 0.5], ["Si", "2g", 0, 0.5, 0.8763]], "relaxed_in": "r²SCAN", "starting_structure": "a calculated one from the Alexandria database"}, "ground_state": {"method": "r²SCAN", "program": "dft", "energy_above_hull_meV_per_atom": 22}, "notes_on_the_results": {"notes": ["By their coarse meshes of k-points, the list's energies can be several meV off.", "Spins are opposed in all of the Co–Co pairs at 4.11 Å and in none at 5.82 Å. The spins form alternating (111) layers, 2.8 Å apart.", "This is the lowest state found from eight collinear starts. The list's distances and energies, per Co, are from rougher runs with fewer k-points, on the structure relaxed from parallel spins. With the two compared states relaxed and with the full k-points, this state lies 23 meV per Co below parallel spins. The list leaves out further states, from +5.7 up."]}}